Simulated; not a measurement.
{"formula": "CaFe3Ge2", "space_group": "P6_3/mmc", "property": "relaxed structure and formation energy", "method": {"name": "r²SCAN", "program": "dft", "known_error": "On magnetic metals in our tests, it missed measured formation enthalpies by 0.08 eV per atom and volumes by 2% on average. Its competing phases and elements may have used any of our builds. Put on one zero, their energies agreed within 0.13 meV per atom in nine of ten, but about one magnetic run in fifty ended in another state."}, "notes": ["A learned potential took the relaxation's first steps, and DFT finished it. No distortion of lower symmetry was looked for, except any that an order of spins or orbitals brings, so the crystal may be unstable against one.", "The hull is built from a list of measured and predicted phases of these elements, in the same method. Most of those were relaxed by a learned potential and then loosely by DFT, which in a few left the potential's cell as it was.", "In our tests the cohesive energies of 22 transition metals missed by 0.4 eV per atom on average, and a compound carries its elements' errors in proportion.", "The states at the Fermi level are averaged over about 0.1 eV.", "A label such as Fe1 counts that element's sites, in the structure's order.", "The formation energy is relative to fcc Ca, ferromagnetic bcc Fe and diamond Ge.", "Our list of phases has no other structure of this formula, so none was compared.", "r²SCAN puts the magnetic metals Cr, Fe and Co too low in energy beside many of their compounds, so one that has been made can seem unstable, most of all where that element is among its competing phases. In our tests, the formation energies of CoSb, Co₂P, Zr₂Co, HfCo₂, FeGe, FeSi and Cr₃Si lay about 0.1 to 0.2 eV per atom above measured ones, but those of Pt's alloys with Cr or Fe (CrPt₃, FePt, FePt₃ and Fe₃Pt) lay about as far below.", "r²SCAN can give a metal moments that are too large, or that the real one lacks, and can choose the wrong order."], "values": {"formation_energy_eV_per_atom": -0.253, "energy_above_hull_meV_per_atom": 50, "cohesive_energy_eV_per_atom": 4.23, "band_gap_eV": 0.0, "states_at_fermi_level_per_eV_per_atom": 0.61, "unenhanced_sommerfeld_coefficient_mJ_per_K2_per_mol_of_atoms": 1.44, "density_g_per_cm3": 5.91, "volume_Å3_per_atom": 16.53, "magnetic_order": "ferromagnetic", "kind_of_order_is_decided_in_this_method": true, "net_moment_μB_per_formula_unit": 6.99, "dimensions_of_bonding": 3, "is_polar": false, "nearest_neighbours_Å": {"Fe–Ge": 2.41, "Fe–Fe": 2.51, "Ca–Ge": 3.06}, "neighbours": {"Ca": "6 Ge at 3.06 Å and 8 Fe (6 at 3.48 and 2 at 3.52 Å)", "Fe1": "6 Fe at 2.51 Å and 6 Ge at 2.79 Å", "Fe2": "4 Ge (3 at 2.41 and 1 at 2.47 Å), 3 Fe at 2.51 Å and 3 Ca at 3.48 Å [3 more Fe at 2.98 Å]", "Ge": "7 Fe (3 at 2.41, 1 at 2.47 and 3 at 2.79 Å) and 3 Ca at 3.06 Å"}, "shortest_distances_of_other_pairs_Å": {"Ge–Ge": 3.86}, "lowest_mixture_of_other_formulas": [{"formula": "Fe3Ge", "space_group": "Pm-3m", "share_of_atoms": 0.667, "formation_energy_eV_per_atom": -0.075, "structure_is_from": "the Materials Project"}, {"formula": "CaGe", "space_group": "Cmcm", "share_of_atoms": 0.333, "formation_energy_eV_per_atom": -0.757, "structure_is_from": "the Materials Project"}], "energy_above_that_mixture_meV_per_atom": 50}, "structure": {"cell": {"a": 4.035, "c": 14.069}, "sites": [["Ca", "2b", 0, 0, 0.25], ["Fe", "2a", 0, 0, 0], ["Fe", "4f", "1/3", "2/3", 0.066], ["Ge", "4f", "1/3", "2/3", 0.6092]], "relaxed_in": "r²SCAN", "before_relaxation": {"source": "a calculated one from the Alexandria database", "space_group": "P6_3/mmc", "cell": {"a": 4.019, "c": 13.981}, "sites": [["Ca", "2b", 0, 0, 0.25], ["Fe", "2a", 0, 0, 0], ["Fe", "4f", "1/3", "2/3", 0.0632], ["Ge", "4f", "1/3", "2/3", 0.61]]}}, "notes_on_the_results": {"notes": ["The relaxed crystal is itself among the listed phases, one from Alexandria."]}, "run_times": {"relaxation_and_ground_state": ["The learned potential PET-OMat, first guess at the structure, which DFT may not use (12 atoms): 9 s on 4 vCPUs (AMD EPYC).", "r²SCAN single point, 17 runs (12 atoms): from 10 s (243 k-points, light settings) to 28 s (243 k-points, spin-polarised, light settings) on 4 vCPUs (AMD EPYC), summing to 6.0 min.", "r²SCAN single point, 10 runs (spin-polarised): from 15 s (24 atoms, 150 k-points, light settings) to 2.2 min (48 atoms, 144 k-points) on 16 vCPUs (AMD EPYC), summing to 5.8 min.", "r²SCAN relaxation, 5 runs (spin-polarised): from 18 s (12 atoms, 243 k-points, 6 steps) to 2.0 min (48 atoms, 48 k-points, 6 steps) on 16 vCPUs (AMD EPYC), summing to 4.2 min.", "r²SCAN single point with band energies (12 atoms, 576 k-points, bands at 108 k-points, spin-polarised): 31 s on 16 vCPUs (AMD EPYC).", "Together these used 3.2 vCPU-hours."]}}